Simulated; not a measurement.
{"formula": "Na2BaThTe4", "space_group": "P2/m", "property": "effective masses", "method": {"name": "r²SCAN+rVV10 without spin–orbit coupling or phonons, as the bare bands' conductivity masses, averaged over each edge's carriers at 300 K", "program": "The DFT code and BoltzTraP2 26.3.1", "known_error": "We have no test on the bands of thorium, whose masses depend strongly on the functional."}, "notes": ["A carrier's mass is the harmonic mean over directions.", "The distance to the next band is the least at one k-point, among the states within 0.1 eV of the edge.", "In reality an actinide's 5f bands are much changed by spin–orbit coupling and by correlation, which are left out, so the figures for any edge that is made of them are only a rough guide.", "Coordinates of k are in the reciprocal axes of the conventional cell.", "The remaining notes are on the crystal's structure and ground state.", "The gap in r²SCAN+rVV10 is typically 20 to 30% too narrow, by our tests.", "With spin–orbit coupling a gap in r²SCAN+rVV10 is usually too narrow, so it needn't be nearer the real one than the gap without."], "structure": {"cell": {"a": 7.843, "b": 4.672, "c": 8.265, "beta": 109.82}, "sites": [["Na", "1a", 0, 0, 0], ["Na", "1f", 0, 0.5, 0.5], ["Ba", "1e", 0.5, 0.5, 0], ["Th", "1g", 0.5, 0, 0.5], ["Te", "2m", 0.2495, 0, 0.7218], ["Te", "2n", 0.256, 0.5, 0.2728]], "relaxed_in": "r²SCAN+rVV10", "starting_structure": "a calculated one from the Alexandria database"}, "values": {"electron_mass_mₑ": 0.7, "electron_masses_by_direction_mₑ": {"along b": 0.45, "along [101]": 0.57, "at 3° from [10−1]": 3.1}, "electron_density_of_states_mass_mₑ": 0.85, "effective_density_of_conduction_states_at_300_K_per_cm3": 2e+19, "conduction_bottom_at": "Γ", "distance_to_the_next_conduction_band_eV": 0.77, "hole_mass_mₑ": 1.2, "hole_masses_by_direction_mₑ": {"at 3° from [101]": 0.6, "along b": 1.7, "along [10−1]": 6.3}, "hole_density_of_states_mass_mₑ": 3.8, "effective_density_of_valence_states_at_300_K_per_cm3": 1.9e+20, "valence_top_at": "near k = (0.03, 0.13, −0.03)", "distance_to_the_next_valence_band_eV": 0.0}, "ground_state": {"method": "r²SCAN+rVV10", "program": "dft", "energy_above_hull_meV_per_atom": 45, "magnetic_order": "none"}, "run_times": {"this_property": ["r²SCAN+rVV10 single point with band energies, 5 runs (8 atoms, 32 k-points): from 7 s (bands at 63 k-points) to 15 s (bands at 320 k-points) on 16 vCPUs, summing to 52 s.", "r²SCAN+rVV10 single point with band energies, 2 runs (8 atoms, 32 k-points): 9 s (bands at 1 k-point) and 21 s (bands at 57 k-points) on 4 vCPUs (Intel Xeon).", "BoltzTraP2, band interpolation and Boltzmann transport (8 atoms, 5 bands, 628 irreducible k-points): 22 s on 4 vCPUs (AMD EPYC).", "Together these used 17 vCPU-minutes."]}}